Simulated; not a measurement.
{"formula": "Ga7AlO12", "space_group": "P-1", "property": "point defect", "of": {"defect": "interstitial Al"}, "method": {"name": "HSE06 supercell at one k-point, with the atoms held where r²SCAN left them after a search in PBEsol, and corrected for its size", "program": "VASP 6.6.1, with our DFT code for the band gap and the permittivities, and pydefect 0.10.1 for the correction", "known_error": "This sort of defect wasn't checked systematically, but donors' levels deeper than 0.1 eV were 0.3 eV from measured ones on average, and anion vacancies' 0.5 eV."}, "notes": ["Charges from +3 to +1 were calculated, in a supercell of 120 atoms whose images lie 9.7 Å apart. There, at one mean-value k-point, away from Γ, VASP relaxed six defect structures with PBEsol, and then, with r²SCAN, the best at each charge that the defect held. A relaxation stops, often at its first step in the second functional, once it is predicted to gain under 4 meV more in the first or 8 meV in the second, and that gain is counted. One that runs out of steps may have up to 50 meV left. The size correction (after Kumagai and Oba) uses a static permittivity of 9.6 to 12.1 by axis.", "Only its likeliest places were calculated, so a lower one may have been missed. Only the nearest neighbours are listed, so longer bonds may be left out.", "The remaining notes are on the crystal's structure and ground state.", "The gap in r²SCAN is typically 20 to 30% too narrow, by our tests."], "caution": "Some of these results are doubtful; see the notes after them.", "structure": {"cell": {"a": 7.48, "b": 7.593, "c": 8.363, "alpha": 72.73, "beta": 75.3, "gamma": 67.4}, "sites": [["Ga", "2i", 0.0273, 0.291, 0.2881], ["Ga", "2i", 0.0935, 0.0899, 0.7048], ["Ga", "2i", 0.1635, 0.6586, 0.0444], ["Ga", "2i", 0.2259, 0.4576, 0.4614], ["Ga", "2i", 0.2768, 0.0415, 0.0368], ["Ga", "2i", 0.3427, 0.8434, 0.4545], ["Ga", "2i", 0.4102, 0.4113, 0.7969], ["Al", "2i", 0.4709, 0.21, 0.2102], ["O", "2i", 0.0376, 0.3103, 0.5267], ["O", "2i", 0.0516, 0.276, 0.0557], ["O", "2i", 0.1235, 0.8831, 0.618], ["O", "2i", 0.1249, 0.8677, 0.1315], ["O", "2i", 0.197, 0.4721, 0.6954], ["O", "2i", 0.2207, 0.4358, 0.2195], ["O", "2i", 0.2924, 0.0622, 0.2753], ["O", "2i", 0.3099, 0.0189, 0.8047], ["O", "2i", 0.3752, 0.6338, 0.3697], ["O", "2i", 0.3802, 0.6229, 0.878], ["O", "2i", 0.4496, 0.2231, 0.4359], ["O", "2i", 0.4619, 0.1936, 0.9779]], "relaxed_in": "r²SCAN", "starting_structure": "an ordered model of a disordered alloy, made by putting other elements into a structure from the Materials Project or the Crystallography Open Database and relaxing it with the learned potential PET-OMat"}, "values": {"host_band_gap_eV": 4.38, "stable_charges": null, "transition_levels": [{"charges": "+3/+2", "above_valence_band_eV": null, "below_conduction_band_eV": null}, {"charges": "+2/+1", "above_valence_band_eV": null, "below_conduction_band_eV": null}, {"charges": "+1/0", "above_valence_band_eV": null, "below_conduction_band_eV": null}]}, "ground_state": {"method": "r²SCAN", "program": "our DFT code", "energy_above_hull_meV_per_atom": 2, "magnetic_order": "none"}, "notes_on_the_results": {"notes": ["VASP then ran HSE06 on two of the defect's structures and on the perfect cell, with the atoms held. Those are the states that were stable in r²SCAN or might become so, and the hybrid hasn't tested any other charge. The valence-band top is the perfect cell's highest level, moved by r²SCAN's step from its k-point to the true top, and the gap of 4.4 eV is HSE06's by our DFT code.", "As the Fermi level rises through the gap, the defect's charge seems to go from +3 to +2, then +1, then 0. (+3/+2) isn't settled: at a charge of +2, no state was found that holds its electron, but with a calculated band mass of 0.28 free-electron masses that would be bound too tightly for a hydrogen-like model. (+2/+1) isn't settled: at a charge of +2, no state was found that holds its electron, but with a calculated band mass of 0.28 free-electron masses that would be bound too tightly for a hydrogen-like model. (+1/0) isn't settled: at a charge of +1, a further electron may well be held like the one before it, but this method can't show by how much. It isn't known whether the defect can turn negative.", "Counting from the valence-band top, the study from r²SCAN's energies, in the same gap, has (+3/+2) not settled; (+2/+1) not settled; (+1/0) not settled. Not all of that study's levels are settled.", "At a charge of +3, it has 4 O at 1.67 to 1.81 Å, and one Ga atom has moved 1.5 Å away from it.", "In HSE06 some of the charge is in a band at a charge of +2, so that state is left out.", "These further numbers aren't settled. A state at a charge of +2 isn't counted, since some of the charge is in a band. If it is counted, then by HSE06's own states, at +3 and +2, (+3/+2) lies 0.08 eV below the conduction-band bottom. The energy of so spread an electron depends on the cell. At its one k-point, the perfect crystal's lowest empty level lies 0.62 eV above the conduction-band bottom, and the electron gains up to 0.11 eV by exchange with itself.", "HSE06 often makes so wide a gap too narrow, by a few tenths of an eV or, in the widest, by over 2 eV, so levels may lie further from one edge or both than is given, and one just inside the true gap may be missed."]}, "run_times": {"this_property": ["Our DFT code, r²SCAN single point (40 atoms, 3×3×3 k-mesh): 16 s on 4 vCPUs (AMD EPYC 9R45).", "Our DFT code, HSE06 single point with band energies (40 atoms, 18 k-points, bands at 1 k-point): 4.1 min on 16 vCPUs (AMD EPYC).", "Our DFT code, r²SCAN single point with band energies (40 atoms, 48 k-points, bands at 4 k-points): 19 s on 16 vCPUs (AMD EPYC).", "Our DFT code, r²SCAN DFPT Γ-point phonons, permittivity and Born charges with their ground state (40 atoms, 3×3×3 k-mesh, further k-points of its own for the field's response): 4.3 min on 16 vCPUs (AMD EPYC).", "pydefect, finite-size charge corrections, 9 runs: 1 to 3 s each on 4 vCPUs, summing to 17 s.", "Its runs, timed or not, include those on the perfect crystal, and the semilocal search for the defect's structures."]}}